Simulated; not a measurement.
{"material": "amorphous Y₀.₆Si₀.₄O₁.₇ on Ga₂AsP", "family": "amorphous insulators on silicon, germanium and other cubic channels", "design": {"channel": "Ga2AsP", "host": "Y", "guest": "Si", "share": 0.4, "nitrogen": 0}, "what": "one periodic stack of amorphous Y₀.₆Si₀.₄O₁.₇ and Ga₂AsP(001), with two interfaces", "formula": "Ga48Y28As20O92P20Si19", "method": "A stack is periodic, with two abrupt interfaces on Ga₂AsP(001), and has no native oxide, interlayer, hydrogen or fixed charge. Both of the channel's faces end in Ga. The insulator has just enough extra anions to take the electrons of the faces' cut bonds. The channel is an unstrained, ordered cell of eight atoms, and not a random alloy. The insulator was melted and quenched between the faces by the learned potential PET-MAD, with every mass set to 25 u, under restraints that keep the channel whole, its back bonds free of anions, the anions apart and the film unpolarised. Then r²SCAN relaxed it for up to about eight steps at one k-point, with the channel's inner planes held, and lined up the two sides by the potentials at their atoms. The insulator's edges are medians over 6 cells of the glass alone, which PET-MAD quenched and r²SCAN relaxed. They are from PBE0 with 1/ε∞ of exact exchange, in one snapshot of PET-MAD's zero-point and 300 K vibrations. The channel's edges are HSE06's at r²SCAN's lattice, with the valence edge raised as spin–orbit coupling raises r²SCAN's. The code is our DFT code, but for the channel's lattice and spin–orbit shift and the glass's ε∞, which are VASP's.", "check_against_measurements": {"summary": "This method failed its check, against internal photoemission from one group on 12 channels and photoemission from seven groups on silicon. Between channels, a change in the insulator's conduction edge over the channel's valence edge was 0.68 eV off (root mean square), where 0.5 was allowed and predicting no change gives 0.70. A change of insulator was 0.69 eV off for electrons, against 0.64, and 0.87 for holes, against 0.92. Without silica, both were about twice as far off as predicting no change. Against internal photoemission, the conduction edges of insulators other than silica lay 0.5 eV too low on silicon, on average, and 0.5 eV too high on germanium. Barriers for holes were 0.7 eV too high on average, and Al₂O₃'s and HfO₂'s on silicon 0.9 to 2.3 eV too high. Nine of the alloy channels weren't compared, SiGe among them. The channel's gap, which the barrier for electrons subtracts, is unchecked, as are the density, the permittivity and the bonds.", "properties": {}}, "caveats": ["The potential feels no long-range field, and it sets where the ions near the interface end up, and so the interface's dipole. Melting eight pairs again in r²SCAN moved their mean barriers by up to 0.7 eV, and the standard errors leave that out.", "A stack has a gap if r²SCAN gives it over 0.3 eV at its one k-point. The others are averaged in, and the mean is unsound if they are the majority.", "By our own rule, a cell is partly crystallised if its cations' strongest Bragg peak is over half a perfect crystal's. Glassy ones have 0.15 to 0.4 of it, and some lie between.", "The hybrid's gaps of these glasses can miss those of real films by about 2 eV either way. Silica's is 9.9 eV against a measured 8.9 (Afanas'ev and Stesmans, 2000)."], "this_stack": {"electron_barrier_ev": 1.976, "hole_barrier_ev": 3.116, "r2scan_gap_at_one_k_point_ev": 1.801}, "mean_of_all_stacks": {"electron_barrier_ev": 2.243, "hole_barrier_ev": 2.848, "percent_with_a_gap": 100.0}, "partly_crystallised": false, "strongest_bragg_peak_of_the_cations": 0.147, "mean_atom_of_the_channel_faces": {"bonds_to_insulator_anions": 1.938, "bonds_to_insulator_cations": 0.062, "bonds_along_the_face": 0.0, "share_with_under_four_bonds": 0.062}, "largest_force_left_ev_angstrom": 0.225, "quench_ps": 13.8, "structure_from_learned_potential": {"lattice_angstrom": [[11.115, 0.0, 0.0], [0.0, 11.115, 0.0], [0.0, 0.0, 31.259]], "sites_fractional": [["Ga", 0.0409, 0.0279, 0.4433], ["Ga", 0.2303, 0.2601, 0.4341], ["Ga", 0.9755, 0.4967, 0.4419], ["Ga", 0.2842, 0.7794, 0.437], ["Ga", 0.4662, 0.0045, 0.4549], ["Ga", 0.782, 0.2704, 0.4481], ["Ga", 0.482, 0.4329, 0.4573], ["Ga", 0.7268, 0.7488, 0.4362], ["P", 0.1153, 0.3954, 0.3966], ["As", 0.3692, 0.1255, 0.3984], ["P", 0.1325, 0.8806, 0.3979], ["As", 0.3939, 0.6135, 0.4069], ["P", 0.6273, 0.3653, 0.406], ["As", 0.8805, 0.1236, 0.4008], ["P", 0.609, 0.8911, 0.404], ["As", 0.8704, 0.6349, 0.3965], ["Ga", 0.0034, 0.2506, 0.3552], ["Ga", 0.2481, 0.0033, 0.3531], ["Ga", 0.0087, 0.7562, 0.3544], ["Ga", 0.2528, 0.5101, 0.3566], ["Ga", 0.5049, 0.2479, 0.357], ["Ga", 0.7446, 0.0026, 0.3571], ["Ga", 0.5061, 0.749, 0.3575], ["Ga", 0.7399, 0.498, 0.3564], ["P", 0.125, 0.125, 0.3111], ["As", 0.375, 0.375, 0.3111], ["P", 0.125, 0.625, 0.3111], ["As", 0.375, 0.875, 0.3111], ["P", 0.625, 0.125, 0.3111], ["As", 0.875, 0.375, 0.3111], ["P", 0.625, 0.625, 0.3111], ["As", 0.875, 0.875, 0.3111], ["Ga", 0.0044, 0.0, 0.2667], ["Ga", 0.2456, 0.25, 0.2667], ["Ga", 0.0044, 0.5, 0.2667], ["Ga", 0.2456, 0.75, 0.2667], ["Ga", 0.5044, 0.0, 0.2667], ["Ga", 0.7456, 0.25, 0.2667], ["Ga", 0.5044, 0.5, 0.2667], ["Ga", 0.7456, 0.75, 0.2667], ["P", 0.125, 0.375, 0.2222], ["As", 0.375, 0.125, 0.2222], ["P", 0.125, 0.875, 0.2222], ["As", 0.375, 0.625, 0.2222], ["P", 0.625, 0.375, 0.2222], ["As", 0.875, 0.125, 0.2222], ["P", 0.625, 0.875, 0.2222], ["As", 0.875, 0.625, 0.2222], ["Ga", 0.0044, 0.25, 0.1778], ["Ga", 0.2456, 0.0, 0.1778], ["Ga", 0.0044, 0.75, 0.1778], ["Ga", 0.2456, 0.5, 0.1778], ["Ga", 0.5044, 0.25, 0.1778], ["Ga", 0.7456, 0.0, 0.1778], ["Ga", 0.5044, 0.75, 0.1778], ["Ga", 0.7456, 0.5, 0.1778], ["P", 0.125, 0.125, 0.1333], ["As", 0.375, 0.375, 0.1333], ["P", 0.125, 0.625, 0.1333], ["As", 0.375, 0.875, 0.1333], ["P", 0.625, 0.125, 0.1333], ["As", 0.875, 0.375, 0.1333], ["P", 0.625, 0.625, 0.1333], ["As", 0.875, 0.875, 0.1333], ["Ga", 0.0101, 0.9964, 0.0868], ["Ga", 0.2407, 0.2548, 0.0895], ["Ga", 0.0037, 0.4994, 0.0894], ["Ga", 0.2542, 0.7486, 0.0869], ["Ga", 0.5073, 0.9977, 0.0903], ["Ga", 0.7525, 0.2484, 0.0868], ["Ga", 0.505, 0.5011, 0.0867], ["Ga", 0.7472, 0.7495, 0.0891], ["P", 0.114, 0.3707, 0.0434], ["As", 0.3829, 0.1338, 0.0506], ["P", 0.1471, 0.8846, 0.0409], ["As", 0.3788, 0.6252, 0.0385], ["P", 0.6423, 0.3865, 0.0424], ["As", 0.8806, 0.1152, 0.0389], ["P", 0.6252, 0.8733, 0.0452], ["As", 0.8907, 0.638, 0.0466], ["Ga", 0.0231, 0.2227, 0.9943], ["Ga", 0.2638, 0.0293, 0.9986], ["Ga", 0.0336, 0.7506, 0.0008], ["Ga", 0.2218, 0.5084, 0.0012], ["Ga", 0.5308, 0.2377, 0.009], ["Ga", 0.7344, 0.9977, 0.998], ["Ga", 0.5314, 0.7401, 0.9964], ["Ga", 0.7583, 0.5315, 0.9998], ["O", 0.4899, 0.8209, 0.9459], ["O", 0.9209, 0.5726, 0.6002], ["Si", 0.0958, 0.1823, 0.7435], ["Si", 0.1165, 0.452, 0.8565], ["O", 0.6564, 0.6704, 0.6367], ["Y", 0.503, 0.2599, 0.6521], ["Y", 0.3298, 0.4128, 0.7515], ["O", 0.6422, 0.1518, 0.7987], ["O", 0.1243, 0.3259, 0.8852], ["Y", 0.8468, 0.5555, 0.5362], ["Y", 0.4907, 0.6463, 0.6056], ["Y", 0.253, 0.9984, 0.8388], ["O", 0.1449, 0.5623, 0.7389], ["Si", 0.6671, 0.7697, 0.5281], ["O", 0.1311, 0.3273, 0.7344], ["Y", 0.0732, 0.9449, 0.6628], ["Si", 0.7467, 0.8816, 0.8943], ["O", 0.8124, 0.9207, 0.7688], ["O", 0.3458, 0.3126, 0.6887], ["O", 0.4006, 0.1364, 0.8687], ["O", 0.594, 0.8958, 0.8777], ["O", 0.1991, 0.7254, 0.4839], ["O", 0.6701, 0.6623, 0.9796], ["O", 0.4981, 0.6729, 0.8796], ["O", 0.9185, 0.7029, 0.7767], ["O", 0.7815, 0.7437, 0.5597], ["Y", 0.799, 0.3221, 0.8984], ["O", 0.7078, 0.6761, 0.4876], ["O", 0.3161, 0.187, 0.6104], ["O", 0.1462, 0.1218, 0.6984], ["Y", 0.177, 0.2911, 0.6511], ["Y", 0.9429, 0.0287, 0.8122], ["O", 0.2905, 0.4171, 0.958], ["O", 0.3988, 0.7335, 0.7222], ["O", 0.1747, 0.9788, 0.6001], ["O", 0.4751, 0.0653, 0.6655], ["O", 0.9712, 0.7888, 0.9496], ["Si", 0.5501, 0.1667, 0.7581], ["Y", 0.2804, 0.2063, 0.9217], ["O", 0.3547, 0.8608, 0.8728], ["O", 0.9854, 0.3863, 0.5504], ["O", 0.6473, 0.9583, 0.6115], ["O", 0.6651, 0.9042, 0.5101], ["O", 0.3561, 0.0402, 0.9501], ["O", 0.5087, 0.027, 0.7524], ["O", 0.9729, 0.4837, 0.8534], ["Y", 0.1188, 0.7532, 0.7765], ["O", 0.2971, 0.8967, 0.7728], ["O", 0.5162, 0.8036, 0.7932], ["O", 0.5093, 0.4448, 0.6035], ["O", 0.1611, 0.1493, 0.9772], ["O", 0.7277, 0.4212, 0.5682], ["Y", 0.6398, 0.945, 0.8028], ["O", 0.7157, 0.4634, 0.8618], ["O", 0.3061, 0.6788, 0.6436], ["O", 0.1083, 0.1749, 0.4605], ["O", 0.1803, 0.2723, 0.5383], ["Si", 0.427, 0.4073, 0.9394], ["Y", 0.6763, 0.6071, 0.6995], ["O", 0.605, 0.2256, 0.7153], ["O", 0.4164, 0.9715, 0.5933], ["O", 0.7834, 0.7415, 0.8918], ["O", 0.8003, 0.9595, 0.855], ["O", 0.8689, 0.4007, 0.4696], ["O", 0.9536, 0.1667, 0.7524], ["O", 0.5256, 0.5012, 0.9511], ["Y", 0.7909, 0.2918, 0.7246], ["O", 0.1925, 0.5047, 0.523], ["O", 0.7675, 0.446, 0.6827], ["O", 0.3063, 0.6785, 0.7957], ["O", 0.1063, 0.6067, 0.9775], ["O", 0.5262, 0.4108, 0.5169], ["Y", 0.523, 0.2821, 0.8428], ["Y", 0.1846, 0.8983, 0.5265], ["Y", 0.9857, 0.6233, 0.9201], ["O", 0.929, 0.4387, 0.752], ["O", 0.9639, 0.2368, 0.9361], ["Y", 0.8055, 0.8078, 0.6272], ["O", 0.9268, 0.2033, 0.8556], ["Y", 0.981, 0.1897, 0.5232], ["O", 0.2651, 0.8949, 0.6838], ["O", 0.6668, 0.6105, 0.7742], ["O", 0.1732, 0.4368, 0.6019], ["O", 0.4618, 0.2683, 0.9542], ["Si", 0.5877, 0.3843, 0.5643], ["O", 0.015, 0.8649, 0.7296], ["O", 0.8235, 0.4922, 0.9445], ["O", 0.8501, 0.1232, 0.5751], ["O", 0.3465, 0.8994, 0.4716], ["O", 0.211, 0.4394, 0.8174], ["O", 0.0296, 0.9865, 0.5009], ["O", 0.4744, 0.4685, 0.8074], ["Si", 0.4735, 0.8099, 0.8945], ["O", 0.4798, 0.8276, 0.6528], ["O", 0.3486, 0.3368, 0.4672], ["Si", 0.0524, 0.4582, 0.7256], ["Y", 0.8304, 0.5302, 0.8049], ["O", 0.0836, 0.8999, 0.8222], ["Si", 0.5147, 0.9607, 0.6319], ["O", 0.4033, 0.3935, 0.8878], ["Si", 0.874, 0.1343, 0.6264], ["O", 0.542, 0.7197, 0.5473], ["O", 0.9971, 0.2199, 0.6296], ["Y", 0.3829, 0.2357, 0.5271], ["O", 0.801, 0.7644, 0.7028], ["Si", 0.5834, 0.4901, 0.7731], ["Si", 0.0334, 0.2074, 0.8903], ["O", 0.6877, 0.3866, 0.7777], ["Y", 0.6596, 0.5937, 0.9111], ["O", 0.8896, 0.0019, 0.6469], ["Si", 0.1322, 0.4001, 0.5539], ["O", 0.1645, 0.5687, 0.8839], ["O", 0.5599, 0.2394, 0.5732], ["O", 0.6246, 0.1184, 0.9852], ["O", 0.0012, 0.5992, 0.4907], ["O", 0.1295, 0.1001, 0.8849], ["Y", 0.0971, 0.6258, 0.6238], ["O", 0.1186, 0.7118, 0.5575], ["O", 0.4312, 0.2427, 0.7739], ["Y", 0.5412, 0.0693, 0.9239], ["O", 0.1812, 0.1219, 0.7795], ["Y", 0.8721, 0.4005, 0.6258], ["Y", 0.6713, 0.0788, 0.5405], ["Y", 0.3285, 0.0463, 0.7244], ["Si", 0.2954, 0.0547, 0.5892], ["Si", 0.3899, 0.7799, 0.7724], ["O", 0.2889, 0.0641, 0.5373], ["O", 0.0018, 0.7824, 0.6406], ["O", 0.7351, 0.9541, 0.9392], ["Si", 0.8805, 0.8119, 0.7428], ["O", 0.7909, 0.1806, 0.4968], ["O", 0.644, 0.2147, 0.892], ["O", 0.0379, 0.4527, 0.6735], ["O", 0.7775, 0.2209, 0.6511], ["Y", 0.3479, 0.5701, 0.8522], ["Si", 0.3536, 0.7823, 0.6757], ["O", 0.5127, 0.4909, 0.7273], ["O", 0.5144, 0.1133, 0.4948], ["Si", 0.1287, 0.633, 0.514]]}, "structure_after_r2scan": {"lattice_angstrom": [[11.115, 0.0, 0.0], [0.0, 11.115, 0.0], [0.0, 0.0, 31.259]], "sites_fractional": [["Ga", 0.038, 0.0184, 0.4446], ["Ga", 0.2211, 0.2547, 0.4353], ["Ga", 0.9655, 0.4938, 0.4429], ["Ga", 0.2773, 0.7673, 0.437], ["Ga", 0.4565, 0.9942, 0.4531], ["Ga", 0.7787, 0.2652, 0.4492], ["Ga", 0.4755, 0.4222, 0.4588], ["Ga", 0.719, 0.7422, 0.4387], ["P", 0.1091, 0.3931, 0.3979], ["As", 0.362, 0.1226, 0.3984], ["P", 0.1291, 0.8739, 0.3981], ["As", 0.3922, 0.6064, 0.407], ["P", 0.6219, 0.3588, 0.4066], ["As", 0.8798, 0.1203, 0.4017], ["P", 0.6063, 0.8866, 0.4046], ["As", 0.865, 0.6346, 0.3973], ["Ga", 0.0015, 0.2479, 0.3556], ["Ga", 0.2433, 0.9989, 0.3533], ["Ga", 0.0051, 0.7525, 0.3545], ["Ga", 0.2489, 0.5064, 0.357], ["Ga", 0.5014, 0.2443, 0.3571], ["Ga", 0.7431, 0.0008, 0.3576], ["Ga", 0.5036, 0.7453, 0.3578], ["Ga", 0.736, 0.4947, 0.3573], ["P", 0.125, 0.125, 0.3111], ["As", 0.375, 0.375, 0.3111], ["P", 0.125, 0.625, 0.3111], ["As", 0.375, 0.875, 0.3111], ["P", 0.625, 0.125, 0.3111], ["As", 0.875, 0.375, 0.3111], ["P", 0.625, 0.625, 0.3111], ["As", 0.875, 0.875, 0.3111], ["Ga", 0.0044, 0.0, 0.2667], ["Ga", 0.2456, 0.25, 0.2667], ["Ga", 0.0044, 0.5, 0.2667], ["Ga", 0.2456, 0.75, 0.2667], ["Ga", 0.5044, 0.0, 0.2667], ["Ga", 0.7456, 0.25, 0.2667], ["Ga", 0.5044, 0.5, 0.2667], ["Ga", 0.7456, 0.75, 0.2667], ["P", 0.125, 0.375, 0.2222], ["As", 0.375, 0.125, 0.2222], ["P", 0.125, 0.875, 0.2222], ["As", 0.375, 0.625, 0.2222], ["P", 0.625, 0.375, 0.2222], ["As", 0.875, 0.125, 0.2222], ["P", 0.625, 0.875, 0.2222], ["As", 0.875, 0.625, 0.2222], ["Ga", 0.0044, 0.25, 0.1778], ["Ga", 0.2456, 0.0, 0.1778], ["Ga", 0.0044, 0.75, 0.1778], ["Ga", 0.2456, 0.5, 0.1778], ["Ga", 0.5044, 0.25, 0.1778], ["Ga", 0.7456, 0.0, 0.1778], ["Ga", 0.5044, 0.75, 0.1778], ["Ga", 0.7456, 0.5, 0.1778], ["P", 0.125, 0.125, 0.1333], ["As", 0.375, 0.375, 0.1333], ["P", 0.125, 0.625, 0.1333], ["As", 0.375, 0.875, 0.1333], ["P", 0.625, 0.125, 0.1333], ["As", 0.875, 0.375, 0.1333], ["P", 0.625, 0.625, 0.1333], ["As", 0.875, 0.875, 0.1333], ["Ga", 0.0087, 0.9963, 0.087], ["Ga", 0.2421, 0.2522, 0.0888], ["Ga", 0.0068, 0.4971, 0.0876], ["Ga", 0.2502, 0.75, 0.0881], ["Ga", 0.5084, 0.9949, 0.0904], ["Ga", 0.7507, 0.2466, 0.0874], ["Ga", 0.5059, 0.4993, 0.0877], ["Ga", 0.7497, 0.7461, 0.0892], ["P", 0.1216, 0.3696, 0.0409], ["As", 0.3763, 0.1211, 0.0501], ["P", 0.1396, 0.8797, 0.041], ["As", 0.3782, 0.6274, 0.0426], ["P", 0.6352, 0.3775, 0.0427], ["As", 0.8771, 0.1144, 0.0394], ["P", 0.6265, 0.8688, 0.0452], ["As", 0.8871, 0.6324, 0.045], ["Ga", 0.0181, 0.2214, 0.994], ["Ga", 0.251, 0.0217, 0.9973], ["Ga", 0.0347, 0.7403, 0.9993], ["Ga", 0.2374, 0.5102, 0.0002], ["Ga", 0.5233, 0.225, 0.0093], ["Ga", 0.7324, 0.9945, 0.9977], ["Ga", 0.5265, 0.7346, 0.9984], ["Ga", 0.7527, 0.5194, 0.0], ["O", 0.4791, 0.8158, 0.9488], ["O", 0.9131, 0.5487, 0.5993], ["Si", 0.0821, 0.1519, 0.7439], ["Si", 0.1142, 0.4328, 0.856], ["O", 0.635, 0.6488, 0.6393], ["Y", 0.4793, 0.239, 0.6519], ["Y", 0.3164, 0.3916, 0.7509], ["O", 0.6253, 0.1193, 0.7957], ["O", 0.1041, 0.3092, 0.8862], ["Y", 0.8338, 0.5357, 0.5355], ["Y", 0.4732, 0.6227, 0.6071], ["Y", 0.2333, 0.9599, 0.8429], ["O", 0.1327, 0.5301, 0.7387], ["Si", 0.6504, 0.7502, 0.5301], ["O", 0.1204, 0.2967, 0.7377], ["Y", 0.0673, 0.9149, 0.6631], ["Si", 0.737, 0.865, 0.8955], ["O", 0.8034, 0.8923, 0.7708], ["O", 0.3276, 0.3061, 0.6861], ["O", 0.3773, 0.1012, 0.8656], ["O", 0.5831, 0.8677, 0.8798], ["O", 0.1947, 0.7085, 0.4842], ["O", 0.6429, 0.6317, 0.9785], ["O", 0.4893, 0.6416, 0.8896], ["O", 0.9088, 0.6735, 0.776], ["O", 0.7628, 0.7203, 0.5621], ["Y", 0.7593, 0.2951, 0.9064], ["O", 0.6919, 0.6619, 0.4882], ["O", 0.3128, 0.1704, 0.6096], ["O", 0.1351, 0.0965, 0.6983], ["Y", 0.165, 0.2649, 0.6485], ["Y", 0.933, 0.006, 0.8138], ["O", 0.3459, 0.4597, 0.9591], ["O", 0.4043, 0.712, 0.7246], ["O", 0.1932, 0.9477, 0.604], ["O", 0.442, 0.039, 0.6691], ["O", 0.9756, 0.7751, 0.9474], ["Si", 0.5372, 0.1282, 0.7539], ["Y", 0.266, 0.1854, 0.9161], ["O", 0.3427, 0.8231, 0.8752], ["O", 0.9735, 0.3653, 0.5478], ["O", 0.6425, 0.9279, 0.6282], ["O", 0.6498, 0.8865, 0.5133], ["O", 0.3316, 0.0175, 0.9465], ["O", 0.5005, 0.9864, 0.7501], ["O", 0.9812, 0.4857, 0.8479], ["Y", 0.1068, 0.7225, 0.7761], ["O", 0.2907, 0.8641, 0.7785], ["O", 0.5072, 0.7686, 0.7995], ["O", 0.4976, 0.4219, 0.6049], ["O", 0.1552, 0.148, 0.9761], ["O", 0.7175, 0.4014, 0.5698], ["Y", 0.6298, 0.9152, 0.8037], ["O", 0.7273, 0.4399, 0.8629], ["O", 0.2909, 0.6418, 0.6499], ["O", 0.103, 0.1651, 0.4618], ["O", 0.1719, 0.2529, 0.539], ["Si", 0.4458, 0.3761, 0.9367], ["Y", 0.6628, 0.5802, 0.7007], ["O", 0.5937, 0.1915, 0.712], ["O", 0.4373, 0.9716, 0.5915], ["O", 0.781, 0.7275, 0.8938], ["O", 0.7857, 0.9421, 0.8555], ["O", 0.8497, 0.4055, 0.4694], ["O", 0.9395, 0.1379, 0.7521], ["O", 0.5867, 0.4067, 0.9379], ["Y", 0.779, 0.2623, 0.723], ["O", 0.1787, 0.4855, 0.5216], ["O", 0.7535, 0.4204, 0.6818], ["O", 0.2988, 0.6415, 0.7952], ["O", 0.1133, 0.5988, 0.9772], ["O", 0.5177, 0.3957, 0.5184], ["Y", 0.5008, 0.2385, 0.8387], ["Y", 0.1846, 0.8804, 0.5269], ["Y", 0.9886, 0.6062, 0.9199], ["O", 0.9162, 0.4061, 0.7506], ["O", 0.9441, 0.2202, 0.9374], ["Y", 0.7901, 0.7853, 0.6303], ["O", 0.8999, 0.1891, 0.857], ["Y", 0.975, 0.1645, 0.5278], ["O", 0.2424, 0.8525, 0.6927], ["O", 0.6563, 0.5775, 0.7756], ["O", 0.1581, 0.4161, 0.601], ["O", 0.432, 0.2398, 0.9572], ["Si", 0.5776, 0.3654, 0.5655], ["O", 0.0037, 0.8378, 0.73], ["O", 0.8286, 0.4854, 0.9469], ["O", 0.8305, 0.091, 0.5741], ["O", 0.3394, 0.8878, 0.4712], ["O", 0.2123, 0.4086, 0.819], ["O", 0.0288, 0.9714, 0.5022], ["O", 0.4668, 0.4317, 0.8083], ["Si", 0.4637, 0.7832, 0.8983], ["O", 0.4455, 0.8058, 0.6497], ["O", 0.3404, 0.3296, 0.4684], ["Si", 0.0414, 0.4239, 0.7258], ["Y", 0.8252, 0.4977, 0.8043], ["O", 0.0668, 0.8659, 0.8234], ["Si", 0.5024, 0.9392, 0.6372], ["O", 0.3932, 0.3553, 0.8879], ["Si", 0.8711, 0.1057, 0.6239], ["O", 0.5246, 0.6996, 0.5488], ["O", 0.9973, 0.1853, 0.6184], ["Y", 0.3727, 0.2217, 0.5269], ["O", 0.788, 0.7378, 0.7043], ["Si", 0.5751, 0.4561, 0.7738], ["Si", 0.0087, 0.1927, 0.8904], ["O", 0.6779, 0.3526, 0.7777], ["Y", 0.6675, 0.5734, 0.9095], ["O", 0.8892, 0.9755, 0.6452], ["Si", 0.1195, 0.3807, 0.5525], ["O", 0.1704, 0.5401, 0.8862], ["O", 0.5507, 0.2204, 0.5729], ["O", 0.6225, 0.114, 0.9829], ["O", 0.9906, 0.5929, 0.493], ["O", 0.1034, 0.083, 0.883], ["Y", 0.0875, 0.602, 0.6242], ["O", 0.1211, 0.6935, 0.5592], ["O", 0.4126, 0.1999, 0.7678], ["Y", 0.5226, 0.0399, 0.9265], ["O", 0.1601, 0.084, 0.7805], ["Y", 0.8608, 0.378, 0.6251], ["Y", 0.6583, 0.0685, 0.5369], ["Y", 0.3117, 0.0123, 0.7298], ["Si", 0.3034, 0.0343, 0.5898], ["Si", 0.384, 0.7479, 0.7757], ["O", 0.2867, 0.0445, 0.5383], ["O", 0.9896, 0.7547, 0.6423], ["O", 0.7248, 0.9384, 0.9403], ["Si", 0.8701, 0.7849, 0.7436], ["O", 0.7878, 0.1716, 0.4972], ["O", 0.616, 0.1779, 0.889], ["O", 0.0258, 0.4138, 0.6737], ["O", 0.7886, 0.1966, 0.6523], ["Y", 0.3479, 0.541, 0.8542], ["Si", 0.338, 0.7503, 0.6798], ["O", 0.5033, 0.4596, 0.7282], ["O", 0.504, 0.1049, 0.4926], ["Si", 0.1219, 0.6182, 0.5147]]}, "definitions": "The barrier for holes is the channel's valence edge less the insulator's, and that for electrons is the insulator's conduction edge less the channel's. By our own rule, the glass's valence edge passes over one filled level for every 20 anions, which in oxides usually puts it 0.2 to 0.7 eV under the highest, and with nitrogen can put it further. Its conduction edge passes over up to as many empty levels that are spread over fewer than ten atoms.", "run_times": ["r²SCAN and HSE06 on the channel's crystal in our DFT code (8 atoms): 49 s on 16 vCPUs (AMD EPYC).", "melt, quench and vibrations of the glass with PET-MAD, 6 runs (108 atoms): 786 to 2,354 s each on 4 vCPUs (AMD EPYC, Intel Xeon).", "r²SCAN relaxation of the glass in our DFT code, 6 runs (108 atoms): 112 to 362 s each on 16 vCPUs (AMD EPYC, Intel Xeon).", "levels of the glass in our DFT code, once with HSE06 and twice with dielectric-dependent PBE0, 6 runs (108 atoms): 221 to 355 s each on 16 vCPUs (AMD EPYC, Intel Xeon).", "melt and quench of the insulator on the channel with PET-MAD, 10 runs (227 atoms): 873 to 2,017 s each on 16 vCPUs (AMD EPYC).", "r²SCAN relaxation of the stack in our DFT code, 10 runs (227 atoms): 156 to 413 s each on 16 vCPUs (AMD EPYC, Intel Xeon)."]}